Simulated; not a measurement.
{"formula": "Sc5Sn3", "space_group": "P6_3/mcm", "property": "a calculation that gave no result", "of": "relaxed structure and ground state", "method": {"name": "r²SCAN", "program": "ABINIT 10.8.3", "in_general": "The crystal is relaxed with density functional theory in ABINIT, a plane-wave PAW code, using r²SCAN, a meta-GGA functional, with spin. DFT starts from a learned potential's guess (PET-MAD or PET-OMat) where that lies near the starting structure, and from the starting structure too where the guess goes far. A few collinear magnetic orders are tried wherever a moment survives, and the relaxation keeps the starting symmetry unless such an order lowers it. All this is at 0 K, for perfectly ordered crystals, without zero-point energy, spin–orbit coupling, a Hubbard U or long-range dispersion forces. ABINIT's PAW files are the JTH set, which was made with PBE."}, "notes": ["Its times may leave out other runs that it had begun."], "structure": {"relaxed_in": null, "starting_structure": "a measured one from the Crystallography Open Database", "before_relaxation": {"space_group": "P6_3/mcm", "cell": {"a": 8.35, "c": 6.055}, "sites": [["Sc", "4d", "1/3", "2/3", 0], ["Sc", "6g", 0.2376, 0, 0.25], ["Sn", "6g", 0.6049, 0, 0.25]]}}, "notes_on_the_results": {"notes": ["Our own script stopped ABINIT's run of band energies, because its log had been silent for 30 minutes. But ABINIT logs only the first k-point of such a run, so it was probably still working. That is listed as an error, though the stop was ours."]}, "run_times": {"this_calculation": ["ABINIT, r²SCAN single point, 5 runs (16 atoms): from 6.5 min (96 k-points, light settings) to 36 min (175 k-points, spin-polarised) on 16 vCPUs (AMD EPYC), summing to 89 min.", "The learned potential PET-OMat, finite-difference Hessian to precondition DFT's relaxation (16 atoms): 10 s on 4 vCPUs (AMD EPYC).", "ABINIT, r²SCAN relaxation (16 atoms, 80 k-points, spin-polarised, 3 steps): 51 min on 16 vCPUs (AMD EPYC).", "ABINIT, r²SCAN single point with band energies, unfinished (16 atoms, 175 k-points, spin-polarised): 57 min on 16 vCPUs (Intel Xeon).", "Together these used 53 vCPU-hours."]}}